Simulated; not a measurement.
{"formula": "Ca3Al3P", "space_group": "P2_1/m", "property": "electric field gradients and quadrupole couplings", "method": {"name": "r²SCAN", "program": "dft", "known_error": "In our tests on 74 crystals, 83 quadrupole couplings of various elements lay typically 10% from the measured ones, and within 25% four times in five, though small ones can be far off."}, "caution": "Some of these results are doubtful; see the notes after them.", "values": {"sites": null}, "structure": {"cell": {"a": 7.232, "b": 4.401, "c": 11.255, "beta": 106.64}, "sites": [["Ca", "2e", 0.053, 0.25, 0.1377], ["Ca", "2e", 0.5605, 0.25, 0.1304], ["Ca", "2e", 0.5695, 0.25, 0.6452], ["Al", "2e", 0.0831, 0.25, 0.6658], ["Al", "2e", 0.1542, 0.25, 0.4345], ["Al", "2e", 0.7688, 0.25, 0.4205], ["P", "2e", 0.7151, 0.25, 0.9173]], "relaxed_in": "r²SCAN", "starting_structure": "a calculated one from the Open Quantum Materials Database"}, "ground_state": {"method": "r²SCAN", "program": "dft", "energy_above_hull_meV_per_atom": 81, "magnetic_order": "none"}, "notes_on_the_results": {"notes": ["The gradients are for atoms at rest. Vzz is the tensor's principal value of largest size, in 10²¹ V/m², and η its asymmetry. C_Q is the size of eQVzz/h, for ²⁷Al, which has spin 5/2 and Q = +146.6 mb (Stone, IAEA, INDC(NDS)-0833, 2021). A site's number counts its element's sites in the structure's order. None is given as a value, since a gradient at Al didn't settle.", "At Al1, Vzz = +0.93 at 68° to its shortest bond (to Al) and η = 0.24, so ²⁷Al has C_Q = 3.31 MHz and its highest NQR line at 0.982 MHz. A coarser mesh of k-points changes it by 14%.", "The gradient at Al2 didn't settle, since its Vzz of about −0.26 changes by 0.10 on a coarser mesh of k-points.", "At Al3, Vzz = +1.31 at 60° to its shortest bond (to Al) and η = 0.26, so ²⁷Al has C_Q = 4.63 MHz and its highest NQR line at 1.37 MHz. A coarser mesh of k-points changes it by 7%.", "By Löwdin's projections, Al1's p orbital along the axis of Vzz holds 0.72 electrons, and the two across it 0.77 each on average; Al3's p orbital along the axis of Vzz holds 0.74 electrons, and the two across it 0.81 each on average. These counts move charge from anions to cations, so they compare only between sites with like neighbours, and to about 0.03 electron. In our tests an imbalance of under 0.2 electron followed the gradient poorly.", "Vzz at other sites: Ca1 +0.95, Ca2 +0.66, Ca3 −0.64 (with η = 0.84, so of unsure sign), P +0.53.", "At another element's site that isn't called unsure, a coarser mesh of k-points may change the gradient by up to a quarter, or by 0.04 × 10²¹ V/m² where it is small."]}, "run_times": {"this_property": ["r²SCAN single point with electric field gradients, 2 runs (14 atoms): 12 s (294 k-points) and 30 s (540 k-points) on 16 vCPUs (Intel Xeon).", "r²SCAN single point (14 atoms, 294 k-points): 17 s on 16 vCPUs (Intel Xeon).", "Together these used 16 vCPU-minutes."]}}